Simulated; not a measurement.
{"formula": "ZrO2", "space_group": "Pbca", "property": "relaxed structure and formation energy", "method": {"name": "r²SCAN", "program": "dft", "known_error": "On oxides and halides in our tests, it missed measured formation enthalpies by 0.07 eV per atom and volumes by 1% on average. Its competing phases and elements may have used any of our builds. Put on one zero, their energies agreed within 0.13 meV per atom in nine of ten, but about one magnetic run in fifty ended in another state."}, "notes": ["A learned potential took the relaxation's first steps, and DFT finished it. No distortion of lower symmetry was looked for, except any that an order of spins or orbitals brings, so the crystal may be unstable against one.", "The hull is built from a list of measured and predicted phases of these elements, in the same method. Most of those were relaxed by a learned potential and then loosely by DFT, which in a few left the potential's cell as it was.", "In our tests the cohesive energies of 22 transition metals missed by 0.4 eV per atom on average, and a compound carries its elements' errors in proportion.", "A label such as O1 counts that element's sites, in the structure's order.", "A crystal with this formula and space group has been made, but this one began from another, predicted structure, and needn't have the same arrangement of atoms.", "The formation energy is relative to ω-Zr (lower in r²SCAN than its usual form) and O₂ molecules.", "The relaxed crystal is itself among the listed phases, one from the Materials Project.", "The gap in r²SCAN is typically 20 to 30% too narrow, by our tests."], "caution": "Some of these results are doubtful; see the notes after them.", "structure": {"cell": {"a": 5.206, "b": 5.327, "c": 10.224}, "sites": [["Zr", "8c", 0.0413, 0.1583, 0.1381], ["O", "8c", 0.1721, 0.6636, 0.5322], ["O", "8c", 0.2481, 0.5877, 0.7751]], "relaxed_in": "r²SCAN", "before_relaxation": {"source": "a calculated one from the Alexandria database", "space_group": "Pbca", "cell": {"a": 5.264, "b": 5.391, "c": 10.342}, "sites": [["Zr", "8c", 0.0422, 0.1572, 0.1382], ["O", "8c", 0.1725, 0.6636, 0.532], ["O", "8c", 0.2482, 0.5897, 0.775]]}}, "values": {"formation_energy_eV_per_atom": -3.733, "energy_above_hull_meV_per_atom": 9, "cohesive_energy_eV_per_atom": 7.52, "band_gap_eV": 4.11, "gap_is_direct": true, "least_direct_gap_eV": 4.11, "density_g_per_cm3": 5.77, "volume_Å3_per_atom": 11.81, "magnetic_order": "none", "dimensions_of_bonding": 3, "is_polar": false, "nearest_neighbours_Å": {"Zr–O": 2.07}, "neighbours": {"Zr": "7 O at 2.07 to 2.24 Å", "O1": "3 Zr (2 at 2.07 and 1 at 2.14 Å)", "O2": "4 Zr (2 at 2.20, 1 at 2.21 and 1 at 2.24 Å)"}, "shortest_distances_of_other_pairs_Å": {"Zr–Zr": 3.32}, "lowest_mixture_of_other_formulas": [{"formula": "Zr7O13", "space_group": "P-1", "share_of_atoms": 0.952, "formation_energy_eV_per_atom": -3.545, "structure_is_by_analogy": true}, {"formula": "O2", "space_group": "C2/m", "share_of_atoms": 0.048, "formation_energy_eV_per_atom": -0.028, "structure_is_from": "the Materials Project"}], "energy_above_that_mixture_meV_per_atom": -355}, "measured": ["Measured on ZrO2 (phase not stated): band gap 5.8 eV (indirect).", "Measured on ZrO2 (P21/c): band gap 5.5 eV.", "Measured on ZrO2 (P21/c): cohesive energy 7.59 eV per atom (atomization enthalpy at 298 K, from measured heats, thermochemical cycle).", "Measured on ZrO2 (phase not stated): cohesive energy 7.7 eV per atom (heat of atomization, solid oxide).", "Measured on ZrO2 (phase not stated): cohesive energy 7.573 eV per atom (heats of formation).", "Measured on ZrO2 (phase not stated): density 6.1 g/cm³ (ceramic, hot isostatically pressed).", "Measured on ZrO2 (phase not stated): density 5.82 g/cm³ (300 K).", "Measured on ZrO2 (phase not stated): density 5.89 g/cm³.", "Measured on ZrO2 (baddeleyite, P21/c): formation enthalpy -262.7 kcal/mol.", "Measured on ZrO2 (phase not stated): formation enthalpy -3.731 eV/atom (298 K).", "Measured on ZrO2 (phase not stated): formation enthalpy -1100 kJ/mol, or -3.8 eV/atom (298 K).", "Measured on ZrO2 (monoclinic, P21/c): smallest direct gap 5.3 eV (electron energy loss spectroscopy).", "Measured on ZrO2 (P21/c): volume 11.88 Å³/atom (diffraction).", "Measured on ZrO2 (P21/c): volume 11.72 Å³/atom (diffraction)."], "notes_on_the_results": {"notes": ["Through its 7 O, Zr shares edges with 7 Zr, and corners with 4 Zr.", "The crystal lies 9 meV per atom above another structure of this formula, a measured one (COD 2300296) in space group P2_1/c. That structure has a formation energy of −3.742 eV per atom and 11.8 Å³ per atom, and is listed with 12 atoms in its primitive cell. On its own mesh of k-points, that structure's gap is 4.2 eV in r²SCAN.", "No moments survive from a start with parallel spins.", "The band gap is direct, at Γ."]}, "run_times": {"relaxation_and_ground_state": ["The learned potential PET-MAD, first guess at the structure, which DFT may not use (24 atoms): 10 s on 4 vCPUs (Intel Xeon).", "r²SCAN single point (24 atoms, 36 k-points, spin-polarised): 21 s on 4 vCPUs (AMD EPYC).", "r²SCAN single point (24 atoms, 144 k-points): 9 s on 16 vCPUs (AMD EPYC).", "r²SCAN relaxation (24 atoms, 36 k-points, 6 steps): 8 s on 16 vCPUs (AMD EPYC).", "r²SCAN single point with band energies (24 atoms, 36 k-points, bands at 72 k-points): 10 s on 16 vCPUs (AMD EPYC).", "r²SCAN single point with band energies (24 atoms, 36 k-points, bands at 4 k-points): 10 s on 4 vCPUs (AMD EPYC).", "Together these used 9.9 vCPU-minutes."]}}